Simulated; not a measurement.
{"formula": "CuInTe2", "space_group": "I-42d", "property": "the gap, split-off energies, and Rashba and valley splittings of an insulator", "method": {"name": "a study of the band edges with spin–orbit coupling, starting from the crystal as relaxed in r²SCAN+rVV10", "program": "dft", "settings": {"functional": "r2SCAN"}, "run_in": "r²SCAN with spin–orbit coupling", "as_run": ["The DFT code calculated the crystal again in r²SCAN with spin–orbit coupling, self-consistently and with no atom moved."], "in_general": "The DFT code finds the band edges self-consistently with spin–orbit coupling, on the ground state's structure. A Rashba or other linear coefficient is half the slope at which the spins' branches part, from where time reversal joins them. In r²SCAN, split-off energies lie typically 5% under the measurements in Carrier and Wei (arXiv:cond-mat/0403409). One giant Rashba splitting matches Sakano's photoemission (arXiv:1205.3005). The gaps are too narrow. The DFT code gives the levels and spins. Our own scripts take their differences and slopes, and take the crystal field out of a split-off energy by Hopfield's model."}, "notes": ["The DFT code calculated the crystal again in r²SCAN with spin–orbit coupling, self-consistently and with no atom moved."], "values": {"band_gap_with_spin–orbit_coupling_in_r²SCAN_in_eV": 0.3, "split-off_energy_of_the_valence_edge_in_r²SCAN_in_eV": 0.521, "spin_splitting_at_the_valence_edge_in_r²SCAN_in_meV": 0, "linear_coefficient_of_the_valence_edge's_spin_splitting_in_r²SCAN_in_eV_Å": 0.18, "share_of_Rashba's_pattern_in_the_valence_edge's_spins_in_r²SCAN_in_%": 0, "share_of_the_valence_edge's_spins_on_one_axis_in_r²SCAN_in_%": null, "overall_share_of_the_valence_edge's_spins_on_one_axis_in_r²SCAN_in_%": null, "split-off_energy_of_the_conduction_edge_in_r²SCAN_in_eV": null, "spin_splitting_at_the_conduction_edge_in_r²SCAN_in_meV": 0, "linear_coefficient_of_the_conduction_edge's_spin_splitting_in_r²SCAN_in_eV_Å": 0.25, "share_of_Rashba's_pattern_in_the_conduction_edge's_spins_in_r²SCAN_in_%": 0, "share_of_the_conduction_edge's_spins_on_one_axis_in_r²SCAN_in_%": 50, "overall_share_of_the_conduction_edge's_spins_on_one_axis_in_r²SCAN_in_%": 50, "valley_splitting_of_the_valence_edge_in_r²SCAN_in_meV": 0}, "structure": {"cell": {"a": 6.199, "c": 12.415}, "sites": [["Cu", "4a", 0, 0, 0], ["In", "4b", 0, 0, 0.5], ["Te", "8d", 0.2156, 0.25, 0.125]], "relaxed_in": "r²SCAN+rVV10", "starting_structure": "a measured one from the Crystallography Open Database"}, "notes_on_the_results": {"notes": ["Band gap with the coupling: 0.30 eV, direct, at Γ, against 0.48 eV without it.", "Without the coupling, the valence edge at Γ has three levels within 21 meV. With it, the second pair of levels there lies 17 meV lower than the first, and the third 530 meV lower. That fits one threefold level which the crystal field has split, with a split-off energy of 521 meV, though the levels' orbitals weren't examined.", "Without the coupling, the conduction edge isn't a threefold level that lies clear of the other bands, so it gets no split-off energy.", "Spins at the valence edge: the band's two branches lie within 1 meV of each other. Near Γ they part by 2αk, with a linear coefficient α of 0.18 eV Å across [0 0 1] and next to nothing along it. The two branches carry next to no spin. What they have is about 3% of a full spin, and its share on one axis, 50%, doesn't count.", "Spins at the conduction edge: the band's two branches lie within 1 meV of each other. Near Γ they part by 2αk, with a linear coefficient α of 0.25 eV Å across [0 0 1] and next to nothing along it. The spins turn the opposite way to k as k goes round the point, in Dresselhaus's pattern. Their component along any one axis makes up at most 50% of their squared length, with each direction of k weighted by its splitting squared. By the same measure, Rashba's pattern makes up 0%."]}, "run_times": {"this_calculation": ["r²SCAN single point, 2 runs (8 atoms): 7 s (36 k-points) and 16 s (144 k-points) on 4 vCPUs (Intel Xeon).", "r²SCAN single point with band energies, 2 runs (8 atoms, 5×5×5 k-mesh): 14 s (bands at 3 k-points) and 38 s (bands at 61 k-points) on 4 vCPUs (Intel Xeon).", "r²SCAN+SOC single point with band energies (8 atoms, 75 k-points, with a search for the band edges over many further k-points): 2.1 min on 16 vCPUs (Intel Xeon).", "Together these used 39 vCPU-minutes."]}}